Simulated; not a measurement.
{"formula": "InAlMoO6", "space_group": "P4_2nm", "property": "electric field gradients and quadrupole couplings", "method": {"name": "r²SCAN", "program": "dft", "known_error": "In our tests on 74 crystals, 83 quadrupole couplings of various elements lay typically 10% from the measured ones, and within 25% four times in five, though small ones can be far off."}, "notes": ["The gradients are for atoms at rest. Vzz is the tensor's principal value of largest size. A coupling is the size of eQVzz/h, for the isotope's tabulated quadrupole moment Q (Stone, IAEA, INDC(NDS)-0833, 2021). A site's number counts its element's sites in the structure's order.", "Spin–orbit coupling is left out, which can move the gradients at and beside In. In our tests it moved some heavy elements' by next to nothing, and Bi's in Bi₂Se₃ by over half.", "The remaining notes are on the crystal's structure and ground state.", "The gap in r²SCAN is typically 20 to 30% too narrow, by our tests."], "caution": "Some of these results are doubtful; see the notes after them.", "values": {"sites": {"In": {"Vzz_1e21_V_per_m2": -6.48, "asymmetry": 0.92, "isotope": "115In", "quadrupole_coupling_size_MHz": 121, "highest_NQR_line_MHz": 18.7}, "Al": {"Vzz_1e21_V_per_m2": 0.46, "asymmetry": 0.93, "Vzz_axis": "at right angles to c (towards a neighbouring O)", "isotope": "27Al", "quadrupole_coupling_size_MHz": 1.63, "highest_NQR_line_MHz": 0.436}, "Mo": {"Vzz_1e21_V_per_m2": -1.68, "asymmetry": 0.06, "isotope": "95Mo", "quadrupole_coupling_size_MHz": 0.893, "highest_NQR_line_MHz": 0.268}, "O1": {"Vzz_1e21_V_per_m2": 4.05, "asymmetry": 0.71, "isotope": "17O", "quadrupole_coupling_size_MHz": 2.5, "highest_NQR_line_MHz": 0.695}, "O2": {"Vzz_1e21_V_per_m2": -4.92, "asymmetry": 0.63, "isotope": "17O", "quadrupole_coupling_size_MHz": 3.05, "highest_NQR_line_MHz": 0.857}, "O3": {"Vzz_1e21_V_per_m2": -5.74, "asymmetry": 0.48, "isotope": "17O", "quadrupole_coupling_size_MHz": 3.55, "highest_NQR_line_MHz": 1.02}}}, "structure": {"cell": {"a": 4.645, "c": 9.054}, "sites": [["In", "2a", 0, 0, 0], ["Al", "2a", 0, 0, 0.33], ["Mo", "2a", 0, 0, 0.6676], ["O", "4c", 0.1791, 0.1791, 0.4946], ["O", "4c", 0.2074, 0.2074, 0.1806], ["O", "4c", 0.2108, 0.2108, 0.8076]], "relaxed_in": "r²SCAN", "starting_structure": "a calculated one from the Alexandria database"}, "ground_state": {"method": "r²SCAN", "program": "dft", "energy_above_hull_meV_per_atom": 84, "magnetic_order": "none"}, "notes_on_the_results": {"notes": ["By Löwdin's projections, Al's p orbital along the axis of Vzz holds 0.42 electrons, and the two across it 0.41 each on average. These counts move charge from anions to cations, so they compare only between sites with like neighbours, and to about 0.03 electron. In our tests an imbalance of under 0.2 electron followed the gradient poorly.", "Where the asymmetry is near 1, Vzz's sign and axis say little."]}, "run_times": {"this_property": ["r²SCAN single point with electric field gradients (18 atoms, 192 k-points): 16 s on 4 vCPUs (AMD EPYC).", "r²SCAN single point (18 atoms, 192 k-points): 26 s on 4 vCPUs (AMD EPYC).", "Together these used 2.8 vCPU-minutes."]}}